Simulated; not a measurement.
{"formula": "Y3Cu4Ga4", "space_group": "Immm", "property": "plasma frequency and Fermi velocity", "method": {"name": "r²SCAN", "program": "The DFT code and BoltzTraP2 26.3.1", "known_error": "In our tests on 28 metals, its plasma frequencies missed the measured ones by 13% in the median and were mostly too high, most of all in the magnets Fe and FeSn, at 1.7 and 2.6 times the measured."}, "notes": ["BoltzTraP2 interpolated the bands from 3306 irreducible k-points. The sums over the Fermi surface are at 300 K, without spin–orbit coupling. The plasma frequency is Drude's, unscreened. All electrons are taken to have one mean free path λ, which isn't calculated. Correlations that make electrons heavier are left out."], "structure": {"cell": {"a": 4.236, "b": 6.718, "c": 13.851}, "sites": [["Y", "2a", 0, 0, 0], ["Y", "4j", 0.5, 0, 0.37], ["Cu", "8l", 0, 0.3156, 0.3305], ["Ga", "4h", 0, 0.1865, 0.5], ["Ga", "4i", 0, 0, 0.2187]], "relaxed_in": "r²SCAN", "starting_structure": "a calculated one from the Alexandria database"}, "values": {"plasma_frequency_eV": 3.78, "rms_fermi_velocity_1e5_m_per_s": 3.66, "resistivity_times_mean_free_path_1e-16_ohm_m2": 13.7, "lowest_plasma_frequency_eV": 3.6, "highest_plasma_frequency_eV": 4.01, "resistivity_times_mean_free_path_along_best_axis_1e-16_ohm_m2": 12.1, "resistivity_times_mean_free_path_along_worst_axis_1e-16_ohm_m2": 16.0}, "ground_state": {"method": "r²SCAN", "program": "dft", "energy_above_hull_meV_per_atom": 42, "magnetic_order": "none"}, "notes_on_the_results": {"notes": ["The plasma frequency is 4.01 eV along a, 3.71 along c and 3.60 along b, with a root mean square of 3.78. On their own k-mesh, these sums have 0.73 states per eV and atom at the Fermi level.", "The resistivity times λ is 12.1 × 10⁻¹⁶ Ω m² along a, 13.6 along c and 16.0 along b, with a harmonic mean of 13.7."]}, "run_times": {"this_property": ["r²SCAN single point with band energies, 11 runs (11 atoms, 243 k-points): from 11 s (bands at 188 k-points) to 34 s (bands at 1,102 k-points) on 16 vCPUs (AMD EPYC), summing to 4.2 min.", "BoltzTraP2, band interpolation and Boltzmann transport, 4 runs (11 atoms, 8 bands): from 4 s (77 irreducible k-points) to 9 s (1,178 irreducible k-points) on 4 vCPUs, summing to 22 s.", "BoltzTraP2, band interpolation and Boltzmann transport (11 atoms, 8 bands, 3,306 irreducible k-points): 37 s on 32 vCPUs (AMD EPYC).", "Together these used 89 vCPU-minutes."]}}